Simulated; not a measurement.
{"material": "amorphous Si₇₁Ba₂₉ oxynitride with 45% N", "family": "silicate glasses and oxynitrides", "design": {"base": "Si", "second": "Ba", "second_percent": 29, "third": null, "third_percent": 0, "fourth": null, "fourth_percent": 0, "nitrogen": 45}, "nominal_atomic_percent": {"Ba": 12.1, "N": 26.22, "O": 32.04, "Si": 29.63}, "method": "One cell of this glass, which learned potentials quenched from the melt and DFT then relaxed. One cell's values scatter about the glass's. Springs kept the hot anions from pairing. So fast a quench leaves more disorder than a real glass has, and the composition may really crystallise or unmix. VASP then calculated the cells in r²SCAN+rVV10 at one k-point, without spin. A cell counts as relaxed if no force is over 0.15 eV/Å. A learned potential proposes how the ions follow a strain or a field, and directions in which it slides are pinned. That can leave one cell's modulus a fifth too high. The moduli are Voigt's averages, an upper bound. Neighbours are counted within 1.32 times the cation's usual distance to its three nearest anions, and their means are over the cations. The mean bond length averages each kind of bond's median. The formation energy is from the elements' crystals and molecules, whose runs had their own cutoff and k-meshes, with no correction. The electrons' responses are plain r²SCAN's. The spectrum is of independent electrons on a finer mesh, with the empty bands raised by HSE06's shift. Tauc's line is fitted where α is 30,000 to 200,000 per cm, and no gap is given where it ends well below the cells' lowest transitions. The index is at 633 nm, from ε∞ in a finite field, with that spectrum's dispersion.", "check_against_measurements": {"summary": "Against measurements on dense films and bulk glasses of oxides and oxynitrides, this method's mean error, and its root-mean-square error in a change, were: density 1% low and 5% (45 cases); Young's modulus 18% low and 21% (29 cases); index 1% high and 3% (34 cases); dielectric constant κ 3% low and 37% (76 cases); Tauc gap 13% low and 23% (31 cases, and 1 with no value). Over amorphous materials of all sorts, they were 1% high and 2% for 50 bond lengths, and 1% high and 13% for 53 coordination numbers. No formation energy or thermal conductivity was compared.", "properties": {"density": {"bar": "met", "least_change_taken_as_resolved": "12%"}, "Young's modulus": {"bar": "missed, with an error in a change of 21% (23% among films), against a bar of 11% and 64% for predicting no change", "least_change_taken_as_resolved": "26%"}, "refractive index": {"bar": "missed, with an error in a change of 4.1% among films, against a bar of 3.5% and 19% for predicting no change", "least_change_taken_as_resolved": "7%"}, "dielectric constant κ": {"bar": "missed, with an error in a change of 37% (45% among films), against a bar of 15% and 90% for predicting no change", "least_change_taken_as_resolved": "45%"}, "Tauc gap": {"bar": "missed, with an error in a change of 23%, against a bar of 9% and 39% for predicting no change", "least_change_taken_as_resolved": "26%"}, "mean bond length": {"bar": "missed, with an error in a change of 2.7% among films, against a bar of 2% and 22% for predicting no change", "least_change_taken_as_resolved": "4%"}, "mean coordination number": {"bar": "missed, with an error in a change of 13% (15% among films), against a bar of 10% and 69% for predicting no change", "least_change_taken_as_resolved": "17%"}}}, "atoms_in_the_cell": {"Ba": 12, "N": 26, "O": 31, "Si": 29}, "density_g_per_cm3": 3.71, "youngs_modulus_gpa": 86.272, "mean_coordination": 5.122, "mean_bond_length_angstrom": 2.235, "formation_energy_ev_per_atom": -2.18, "static_dielectric_constant": 9.281, "refractive_index": 1.788, "tauc_gap_ev": 4.68, "bulk_modulus_gpa": 63.592, "shear_modulus_gpa": 33.861, "electronic_dielectric_constant": 3.118, "hse06_gap_between_levels_at_gamma_ev": 4.333, "failures": [], "structure_from_the_learned_potential": {"cubic_cell_side_angstrom": 11.443, "positions_angstrom": {"Ba": [[8.145, 1.275, 7.546], [5.152, 7.109, 1.233], [1.231, 1.669, 2.797], [9.416, 4.508, 6.362], [4.159, 0.782, 5.151], [4.931, 6.807, 5.996], [10.408, 5.705, 1.724], [8.689, 1.122, 3.274], [4.312, 10.165, 9.758], [5.412, 2.998, 1.567], [7.544, 6.508, 9.157], [11.269, 10.398, 7.959]], "N": [[11.148, 7.405, 10.85], [2.461, 10.699, 3.287], [1.086, 5.714, 6.895], [7.916, 7.409, 1.768], [3.903, 1.1, 8.295], [0.96, 5.577, 9.757], [6.739, 4.645, 5.837], [9.581, 4.975, 10.799], [9.409, 7.919, 4.289], [5.418, 3.585, 8.192], [8.455, 0.053, 9.981], [0.915, 8.005, 3.824], [2.592, 5.663, 4.355], [4.631, 10.277, 1.273], [5.101, 5.836, 10.302], [7.771, 7.805, 6.733], [5.281, 5.118, 3.441], [10.151, 6.255, 8.339], [7.177, 10.053, 2.53], [7.025, 9.132, 11.089], [10.747, 2.086, 7.234], [0.865, 3.409, 5.141], [10.862, 7.948, 6.294], [3.354, 5.432, 8.519], [9.499, 9.45, 0.798], [2.925, 8.258, 2.441]], "O": [[4.25, 3.144, 10.282], [4.718, 7.882, 8.457], [1.446, 5.969, 1.894], [11.247, 5.815, 4.586], [9.258, 8.958, 9.524], [6.719, 7.905, 4.137], [10.651, 2.672, 9.897], [4.19, 3.834, 5.666], [6.131, 1.986, 6.189], [3.424, 3.094, 3.228], [6.624, 10.135, 5.556], [2.343, 10.465, 8.0], [8.202, 2.571, 11.076], [8.467, 3.624, 8.665], [10.551, 0.62, 1.457], [0.399, 9.789, 1.888], [1.723, 1.096, 6.448], [11.017, 1.124, 4.707], [6.808, 0.673, 0.735], [0.925, 7.943, 8.526], [7.01, 9.957, 8.348], [11.339, 10.163, 10.833], [8.087, 5.663, 3.798], [5.68, 0.771, 2.995], [8.992, 9.959, 6.422], [1.121, 1.04, 9.012], [4.803, 9.582, 3.951], [7.373, 3.276, 3.373], [2.811, 7.594, 10.335], [1.432, 3.396, 8.369], [6.144, 1.363, 9.769]], "Si": [[3.999, 6.808, 9.391], [0.188, 2.347, 8.644], [9.212, 3.483, 10.084], [0.342, 1.974, 5.875], [3.769, 9.803, 2.638], [7.48, 1.13, 10.751], [1.179, 5.017, 5.269], [4.887, 2.157, 9.047], [5.665, 3.507, 6.465], [1.237, 7.245, 10.014], [1.52, 9.339, 2.936], [10.787, 10.59, 0.957], [6.801, 4.604, 4.116], [5.967, 11.155, 1.811], [0.019, 6.935, 7.529], [9.208, 8.309, 5.987], [2.055, 6.837, 3.069], [2.358, 0.622, 7.947], [7.434, 9.447, 6.86], [1.727, 4.968, 8.34], [11.039, 7.451, 4.645], [7.887, 8.988, 1.151], [8.058, 7.238, 3.413], [3.855, 4.392, 4.097], [10.285, 8.871, 10.826], [4.562, 4.511, 9.376], [7.892, 9.933, 9.873], [10.668, 5.87, 9.899], [6.417, 9.5, 4.006]]}}, "structure_relaxed_by_dft": {"cubic_cell_side_angstrom": 11.415, "positions_angstrom": {"Ba": [[8.12, 1.23, 7.498], [5.158, 7.123, 1.222], [1.248, 1.655, 2.718], [9.456, 4.428, 6.291], [4.167, 0.842, 5.116], [4.791, 6.892, 5.938], [10.367, 5.759, 1.697], [8.667, 1.062, 3.321], [4.334, 10.133, 9.763], [5.487, 3.034, 1.595], [7.456, 6.23, 8.903], [11.232, 10.357, 7.967]], "N": [[11.106, 7.382, 10.807], [2.456, 10.682, 3.313], [1.081, 5.691, 6.859], [7.889, 7.386, 1.779], [3.927, 1.063, 8.256], [0.934, 5.555, 9.711], [6.724, 4.721, 5.912], [9.546, 4.95, 10.754], [9.376, 7.951, 4.27], [5.401, 3.584, 8.218], [8.437, 0.029, 9.936], [0.888, 7.984, 3.761], [2.582, 5.646, 4.316], [4.612, 10.309, 1.286], [5.066, 5.799, 10.319], [7.745, 7.796, 6.707], [5.296, 5.126, 3.479], [10.111, 6.226, 8.278], [7.155, 10.027, 2.538], [6.966, 9.135, 11.102], [10.736, 2.031, 7.198], [0.836, 3.394, 5.094], [10.841, 7.95, 6.265], [3.335, 5.411, 8.512], [9.47, 9.42, 0.814], [2.928, 8.25, 2.431]], "O": [[4.186, 3.096, 10.274], [4.723, 7.84, 8.446], [1.444, 5.959, 1.848], [11.21, 5.811, 4.558], [9.19, 8.893, 9.516], [6.682, 7.893, 4.142], [10.654, 2.639, 9.867], [4.183, 3.873, 5.69], [6.136, 2.035, 6.188], [3.462, 3.071, 3.247], [6.58, 10.124, 5.571], [2.355, 10.396, 7.934], [8.196, 2.562, 11.039], [8.478, 3.573, 8.611], [10.472, 0.644, 1.436], [0.423, 9.836, 1.859], [1.744, 1.093, 6.413], [11.015, 1.084, 4.654], [6.831, 0.686, 0.756], [0.932, 7.917, 8.497], [6.95, 9.928, 8.344], [11.277, 10.144, 10.783], [8.095, 5.671, 3.847], [5.715, 0.809, 3.007], [8.957, 9.963, 6.431], [1.155, 1.009, 8.981], [4.784, 9.571, 3.957], [7.406, 3.276, 3.496], [2.798, 7.574, 10.324], [1.435, 3.37, 8.322], [6.128, 1.355, 9.774]], "Si": [[3.986, 6.779, 9.387], [0.208, 2.309, 8.603], [9.213, 3.451, 10.047], [0.356, 1.938, 5.829], [3.756, 9.801, 2.644], [7.482, 1.112, 10.726], [1.173, 5.003, 5.228], [4.877, 2.137, 9.038], [5.657, 3.552, 6.494], [1.223, 7.214, 9.994], [1.516, 9.337, 2.918], [10.735, 10.583, 0.936], [6.807, 4.629, 4.189], [5.968, 11.151, 1.821], [0.017, 6.918, 7.491], [9.182, 8.308, 5.974], [2.053, 6.824, 3.031], [2.38, 0.588, 7.901], [7.392, 9.422, 6.863], [1.717, 4.944, 8.307], [10.998, 7.452, 4.615], [7.855, 8.97, 1.169], [8.028, 7.234, 3.427], [3.865, 4.391, 4.102], [10.231, 8.836, 10.801], [4.51, 4.479, 9.399], [7.84, 9.883, 9.859], [10.614, 5.857, 9.847], [6.395, 9.491, 4.012]]}}, "run_times": ["melt and quench on the learned potential PET-MAD-S 1.6 (with VASP's single points, to correct its pressure), 6 runs (98 to 101 atoms): 7,018 to 7,620 s each on 4 vCPUs (AMD EPYC).", "r²SCAN+rVV10 relaxation in VASP, 6 runs (98 to 101 atoms): 374 to 2,406 s each on 16 vCPUs (AMD EPYC).", "r²SCAN response to a field in VASP, 4 runs (98 to 101 atoms): 1,757 to 2,106 s each on 16 vCPUs (AMD EPYC).", "r²SCAN+rVV10 force constants in VASP, 4 runs (98 to 101 atoms): 460 to 756 s each on 16 vCPUs (AMD EPYC).", "r²SCAN+rVV10 elastic constants in VASP, 6 runs (98 to 101 atoms): 737 to 1,365 s each on 16 vCPUs (AMD EPYC, Intel Xeon).", "HSE06 levels in VASP, 4 runs (98 to 101 atoms): 148 to 225 s each on 16 vCPUs (AMD EPYC, Intel Xeon).", "r²SCAN optical spectrum in VASP, 4 runs (98 to 101 atoms): 437 to 1,019 s each on 16 vCPUs (AMD EPYC, Intel Xeon)."]}